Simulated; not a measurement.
{"formula": "LiMn(PO4)F", "space_group": "P-1", "property": "relaxed structure and formation energy", "method": {"name": "r²SCAN+U (U = 1.7 eV on Mn)", "program": "dft", "known_error": "On oxides and halides with a U in our tests, it missed measured formation enthalpies by 0.03 eV per atom and volumes by 1% on average. Its competing phases and elements may have used any of our builds. Put on one zero, their energies agreed within 0.13 meV per atom in nine of ten, but about one magnetic run in fifty ended in another state."}, "notes": ["A learned potential took the relaxation's first steps, and DFT finished it. No distortion of lower symmetry was looked for, except any that an order of spins or orbitals brings, so the crystal may be unstable against one.", "The hull is built from a list of measured and predicted phases of these elements, in the same method. Most of those were relaxed by a learned potential and then loosely by DFT, which in a few left the potential's cell as it was.", "The energies of the metals with a U, and of O₂, F₂ and Cl₂, each have a shift that is fitted to measured formation enthalpies.", "In our tests on fluorides of Cr and Co, the method favoured the metal's higher valence by about 0.2 eV per metal atom, which bears on the energy above the hull.", "A label such as Mn1 counts that element's sites, in the structure's order.", "The formation energy is relative to bcc Li, Mn's fitted energy, black P (measured enthalpies usually start from red P or else from white P, which lies higher), O₂'s fitted energy and F₂'s fitted energy.", "The relaxed crystal is itself among the listed phases, one from the Materials Project.", "Its gap is called direct or indirect in the zone of the magnetic cell, which is twice as large as the crystal's primitive cell and folds its bands.", "In our tests on oxides, the gap in r²SCAN with a U missed measured ones by 0.5 eV on average, and was about as often too wide as too narrow.", "r²SCAN+U can choose the wrong magnetic order, or give one to a crystal that really has none."], "caution": "Some of these results are doubtful; see the notes after them.", "structure": {"cell": {"a": 5.151, "b": 5.255, "c": 7.22, "alpha": 110.08, "beta": 102.8, "gamma": 100.12}, "sites": [["Li", "2i", 0.0831, 0.438, 0.8145], ["Mn", "1a", 0, 0, 0], ["Mn", "1h", 0.5, 0.5, 0.5], ["P", "2i", 0.4493, 0.1259, 0.7649], ["O", "2i", 0.2383, 0.7648, 0.1237], ["O", "2i", 0.2953, 0.1698, 0.9304], ["O", "2i", 0.3475, 0.3156, 0.657], ["O", "2i", 0.363, 0.8179, 0.6141], ["F", "2i", 0.1107, 0.3206, 0.257]], "relaxed_in": "r²SCAN+U (U = 1.7 eV on Mn)", "before_relaxation": {"source": "a calculated one from the Materials Project", "space_group": "P-1", "cell": {"a": 5.178, "b": 5.324, "c": 7.387, "alpha": 108.42, "beta": 104.48, "gamma": 97.99}, "sites": [["Li", "2i", 0.089, 0.4357, 0.8126], ["Mn", "1a", 0, 0, 0], ["Mn", "1h", 0.5, 0.5, 0.5], ["P", "2i", 0.4511, 0.1184, 0.7665], ["O", "2i", 0.2327, 0.7825, 0.1173], ["O", "2i", 0.2931, 0.1649, 0.9239], ["O", "2i", 0.3611, 0.3194, 0.6629], ["O", "2i", 0.3702, 0.8236, 0.62], ["F", "2i", 0.1181, 0.34, 0.2684]]}}, "values": {"formation_energy_eV_per_atom": -2.545, "energy_above_hull_meV_per_atom": 6, "band_gap_eV": 1.53, "gap_is_direct": false, "least_direct_gap_eV": 1.54, "density_g_per_cm3": 3.39, "volume_Å3_per_atom": 10.76, "magnetic_order": "antiferromagnetic", "kind_of_order_is_decided_in_this_method": true, "net_moment_μB_per_formula_unit": 0.0, "dimensions_of_bonding": 3, "is_polar": false, "nearest_neighbours_Å": {"P–O": 1.53, "Li–F": 1.88, "Mn–O": 1.88}, "neighbours": {"Li": "1 F at 1.88 Å and 4 O at 2.01 to 2.20 Å", "Mn1": "4 O (2 at 1.88 and 2 at 2.15 Å) and 2 F at 1.91 Å [MnO₄F₂ octahedron, uneven bonds, angles 86 to 94°]", "Mn2": "4 O (2 at 1.92 and 2 at 1.93 Å) and 2 F at 2.15 Å [MnO₄F₂ octahedron, angles 87 to 93°]", "P": "4 O (2 at 1.53 and 2 at 1.55 Å)", "O1": "1 P at 1.53 Å, 2 Li at 2.03 and 2.16 Å and 1 Mn at 2.15 Å", "O2 and O3": "1 P at 1.55 Å, 1 Mn at 1.88 to 1.93 Å and 1 Li at 2.01 to 2.20 Å", "O4": "1 P at 1.53 Å and 1 Mn at 1.92 Å (P–O–Mn 144°)", "F": "1 Li at 1.88 Å and 2 Mn at 1.91 and 2.15 Å"}, "shortest_distances_of_other_pairs_Å": {"Li–Li": 2.89, "Li–Mn": 2.95, "Mn–Mn": 3.68}, "lowest_mixture_of_other_formulas": [{"formula": "MnPO4", "space_group": "P2_1/c", "share_of_atoms": 0.75, "formation_energy_eV_per_atom": -2.34, "structure_is_by_analogy": true}, {"formula": "LiF", "space_group": "Fm-3m", "share_of_atoms": 0.25, "formation_energy_eV_per_atom": -3.182, "structure_is_from": "the Materials Project"}], "energy_above_that_mixture_meV_per_atom": 6}, "notes_on_the_results": {"notes": ["Through its 4 O and 1 F, Li shares edges with 1 Li, 2 Mn and 1 P, and corners with 2 Mn and 2 P. Through its 4 O and 2 F, Mn1 shares edges with 4 Li, and corners with 2 Mn (Mn–F–Mn 130°) and 4 P. Through its 4 O and 2 F, Mn2 shares corners with 4 Li, 2 Mn (Mn–F–Mn 130°) and 4 P. Through its 4 O, P shares an edge with 1 Li, and corners with 2 Li and 4 Mn.", "Learned potentials relaxed some other structures of this formula and put them higher, and DFT didn't calculate them, so one may still be lower. The nearest is in space group Cc, and is estimated to lie about 20 meV per atom higher.", "Occupations of the d shells' natural orbitals, out of 1 for each spin, with U = 1.7 eV on Mn: Mn1, majority 1.00 × 2, 0.99 × 2, 0.38 and minority 0.23, 0.14, 0.08 × 2, 0.05; Mn2, majority 1.00, 0.99 × 2, 0.98, 0.42 and minority 0.23, 0.12, 0.08, 0.06, 0.05.", "The electrons with a U may settle in several states, and this is the lowest that a search found in this cell."]}, "run_times": {"relaxation_and_ground_state": ["The learned potential PET-OMat, first guess at the structure, which DFT may not use (16 atoms): 16 s on 4 vCPUs (AMD EPYC).", "r²SCAN+U single point, 25 runs (spin-polarised): from 8 s (16 atoms, 72 k-points, light settings) to 77 s (32 atoms, 140 k-points) on 16 vCPUs, summing to 7.5 min.", "r²SCAN+U search for the lowest filling of the orbitals, 2 runs (spin-polarised, light settings): 31 s (32 atoms, 12 k-points) and 35 s (16 atoms, 18 k-points) on 4 vCPUs (Intel Xeon).", "r²SCAN+U relaxation, 2 runs (spin-polarised): 33 s (32 atoms, 36 k-points, 7 steps) and 64 s (16 atoms, 120 k-points, 13 steps) on 16 vCPUs (Intel Xeon).", "r²SCAN+U single point with band energies, 2 runs (32 atoms, 140 k-points, spin-polarised): 42 s (bands at 116 k-points) and 80 s (bands at 61 k-points) on 16 vCPUs.", "Together these used 3.1 vCPU-hours."]}}